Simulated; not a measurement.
{"formula": "LaMgCu2", "space_group": "Pmmn", "property": "orbital make-up of the electronic states", "method": {"name": "r²SCAN, with Löwdin's projections of the states", "program": "our DFT code", "known_error": "In our tests on 61 crystals, our DFT code and VASP agreed within 0.05 eV on a centre and 1 point on a share nine times in ten, but another choice of orbitals often changes a share by 10 to 60% of itself, and typically moves a centre by 0.1 eV, or by 0.3 for an early metal's d and 0.7 for a metal's p."}, "notes": ["Our DFT code projects the states on free atoms' orbitals, made orthogonal by Löwdin's method, and our own script averages over energy, so counts and shares are approximate.", "A shell's centre is the mean energy of the middle 80% of its filled states, over all its element's atoms, and its marks are the means around their 10% and 90% points. Its count includes its share of the bonds, so a formally empty shell has one too.", "Energies are from the Fermi level, and states are counted down to −12 eV, or −17 for La 5d. A shell may have gaps between its marks, so its centre is a mean and needn't be a level. Weight in a distant band can pull a mark far out, and the centre too.", "Densities of states are of both spins, and are converged to about 5%, except beside narrow peaks and in dips. Those at the Fermi level are averaged over about 0.1 eV, so beside a steep edge they take in its tail.", "The rest of the states lies in shells that aren't named, such as most elements' outer s, or in no orbital, as between the atoms. Most metals' empty p shells aren't projected on, so their neighbours' counts and shares take in part of that weight.", "The d shell of La is wide enough to take in part of the neighbours' states, so its weight in the filled states and at the Fermi level can be too high.", "The f shell of La is empty in the free atom, so its count is mixed in from other states, and its weight in the filled states and at the Fermi level depends much on the projection."], "caution": "The crystal's structure or ground state is in some doubt; see the notes after the results.", "structure": {"origin_choice": 2, "cell": {"a": 4.636, "b": 6.828, "c": 5.257}, "sites": [["La", "2a", 0.25, 0.25, 0.1831], ["Mg", "2b", 0.25, 0.75, 0.3087], ["Cu", "4e", 0.25, 0.0455, 0.6604]], "relaxed_in": "r²SCAN", "starting_structure": "a calculated one from the Alexandria database"}, "values": {"filled_shells": {"La 5d": {"electrons_per_atom": 2.8, "centre_eV": -1.89, "lower_mark_eV": -4.3, "upper_mark_eV": -0.2}, "La 4f": {"electrons_per_atom": 0.1, "centre_eV": -1.83, "lower_mark_eV": -3.6, "upper_mark_eV": -0.1}, "Cu 3d": {"electrons_per_atom": 9.7, "centre_eV": -3.1, "lower_mark_eV": -3.7, "upper_mark_eV": -2.6}}, "states_at_the_fermi_level_per_eV_per_atom": 0.74, "mean_states_per_eV_per_atom_in_ranges_from_the_fermi_level": {"−1.5 to 0 eV": 0.47, "−0.3 to 0 eV": 0.69, "0 to 0.3 eV": 0.61, "0 to 1.5 eV": 0.54}, "shares_at_the_fermi_level_percent": {"La 5d": 55, "Cu 3d": 6, "La 4f": 4, "the rest": 35}, "states_at_the_fermi_level_per_eV_per_atom_of_its_element": {"La 5d": 1.63, "La 4f": 0.11, "Cu 3d": 0.091}}, "ground_state": {"method": "r²SCAN", "program": "our DFT code", "energy_above_hull_meV_per_atom": 47, "magnetic_order": "none"}, "notes_on_the_results": {"notes": ["Within 1.5 eV of the Fermi level the density of states, per eV and atom and averaged over about 0.1 eV, is highest (0.75) at −0.05 eV. It stays above half of that from −0.97 to +1.28 eV. Within 1.5 eV of the Fermi level it is lowest (0.31) at −1.15 eV.", "The remaining notes are on the crystal's structure and ground state.", "Another structure of this formula, one from the Materials Project in space group P6_3/mmc, lies 17 meV per atom below the crystal."]}, "run_times": {"this_property": ["Our DFT code, r²SCAN single point with density of states (8 atoms, 280 k-points, 1,820-point k-mesh for the density of states): 31 s on 16 vCPUs (Intel Xeon)."]}}